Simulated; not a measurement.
{"formula": "Ba3Si6O9N4", "space_group": "P3", "property": "elastic stiffness", "method": {"name": "r²SCAN, from the stresses under strains of about 1% with the atoms relaxed, at 0 K", "program": "dft", "known_error": "In our tests of r²SCAN on semiconductors and insulators without moments, the bulk modulus was typically 6% from the measured one (167 crystals), and the shear modulus 4%, mostly too high (57)."}, "notes": ["The constants are the independent ones, in Voigt's notation, with x along a and y in the plane of a and b.", "The first three moduli are a polycrystal's, as Hill's means of Reuss's and Voigt's bounds, and they give the sound speeds and the Debye temperature. The hydrostatic bulk modulus is a single crystal's, in the limit of zero pressure. The minimum conductivity is Cahill's estimate of what vibrations alone would carry in the same solid fully disordered, at high temperature, and isn't the crystal's.", "An elastically stable crystal can still have unstable vibrations.", "The remaining notes are on the crystal's structure and ground state.", "The gap in r²SCAN is typically 20 to 30% too narrow, by our tests."], "structure": {"cell": {"a": 7.256, "c": 6.794}, "sites": [["Ba", "1a", 0, 0, 0], ["Ba", "1b", "1/3", "2/3", 0.1279], ["Ba", "1c", "2/3", "1/3", 0.1893], ["Si", "3d", 0.0403, 0.7868, 0.4844], ["Si", "3d", 0.451, 0.0739, 0.6963], ["O", "3d", 0.0097, 0.7205, 0.257], ["O", "3d", 0.1187, 0.4106, 0.5449], ["O", "3d", 0.3925, 0.016, 0.9229], ["N", "1a", 0, 0, 0.5334], ["N", "3d", 0.4251, 0.2942, 0.6321]], "relaxed_in": "r²SCAN", "starting_structure": "a calculated one from the Materials Project"}, "values": {"bulk_modulus_GPa": 93.3, "shear_modulus_GPa": 57.3, "young_modulus_GPa": 143, "poisson_ratio": 0.25, "elastically_stable": true, "elastic_constants_GPa": {"C11": 209, "C12": 61.7, "C13": 50.8, "C33": 124, "C44": 51.5, "C14": 8.3, "C15": -16.2}, "density_g_per_cm3": 4.18, "hydrostatic_bulk_modulus_GPa": 90.2, "bulk_modulus_bounds_GPa": [90.2, 96.5], "shear_modulus_bounds_GPa": [54.0, 60.6], "universal_anisotropy_index": 0.68, "bulk_over_shear_modulus": 1.63, "young_moduli_along_x_y_z_GPa": [169, 169, 105], "linear_compressibilities_along_x_y_z_per_TPa": [2.58, 2.58, 5.94], "longitudinal_sound_speed_km_per_s": 6.37, "transverse_sound_speed_km_per_s": 3.7, "mean_sound_speed_km_per_s": 4.11, "debye_temperature_K": 506, "minimum_lattice_thermal_conductivity_W_per_m_K": 1.3}, "ground_state": {"method": "r²SCAN", "program": "dft", "energy_above_hull_meV_per_atom": 0, "magnetic_order": "none"}, "run_times": {"this_property": ["r²SCAN relaxation in a fixed cell for the elastic constants, 5 runs (22 atoms, 80 k-points): from 12 s (1 step) to 1.8 min (6 steps) on 16 vCPUs, summing to 5.5 min."]}}